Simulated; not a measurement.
{"material": "amorphous Zn₅₃Si₂₀Sn₁₅In₁₂ oxide", "family": "amorphous oxide semiconductors", "design": {"base": "Zn", "second": "Si", "second_percent": 20, "third": "In", "third_percent": 12, "fourth": "Sn", "fourth_percent": 15}, "nominal_atomic_percent": {"In": 4.98, "O": 58.51, "Si": 8.3, "Sn": 6.22, "Zn": 21.99}, "method": "One cell of this glass, which learned potentials quenched from the melt and DFT then relaxed. One cell's values scatter about the glass's. Springs kept the hot anions from pairing. So fast a quench leaves more disorder than a real glass has, and the composition may really crystallise or unmix. VASP then calculated the cells in r²SCAN+rVV10 at one k-point, without spin. A cell counts as relaxed if no force is over 0.15 eV/Å. A learned potential proposes how the ions follow a strain or a field, and directions in which it slides are pinned. That can leave one cell's modulus a fifth too high. The moduli are Voigt's averages, an upper bound. Neighbours are counted within 1.32 times the cation's usual distance to its three nearest anions, and their means are over the cations. The mean bond length averages each kind of bond's median. The formation energy is from the elements' crystals and molecules, whose runs had their own cutoff and k-meshes, with no correction. The electrons' responses are plain r²SCAN's. ε∞ is from our DFT code, by perturbation theory on a 3×3×3 mesh, with the cells as VASP had relaxed them. The ions' part of κ is VASP's, with Born charges from a finite field at one k-point. The spectrum is VASP's, of independent electrons on a 3×3×3 mesh, with the empty bands raised by HSE06's shift. Tauc's line is fitted where α is 30,000 to 200,000 per cm, and no gap is given where it ends well below the cells' lowest transitions. The index is at 633 nm, from our DFT code's ε∞, with that spectrum's dispersion.", "check_against_measurements": {"summary": "Against measurements on dense films and bulk glasses of oxides and oxynitrides, this method's mean error, and its root-mean-square error in a change, were: density 1% low and 5% (45 cases); Young's modulus 18% low and 21% (29 cases); index 1% high and 3% (34 cases); dielectric constant κ 3% low and 37% (76 cases); Tauc gap 13% low and 23% (31 cases, and 1 with no value). Over amorphous materials of all sorts, they were 1% high and 2% for 50 bond lengths, and 1% high and 13% for 53 coordination numbers. No formation energy or thermal conductivity was compared. Those cases had ε∞ from VASP's finite field at one k-point, so the index and κ with our DFT code's ε∞ haven't been compared with measurements.", "properties": {"density": {"bar": "met", "least_change_taken_as_resolved": "12%"}, "Young's modulus": {"bar": "missed, with an error in a change of 21% (23% among films), against a bar of 11% and 64% for predicting no change", "least_change_taken_as_resolved": "26%"}, "refractive index": {"bar": "missed, with an error in a change of 4.1% among films, against a bar of 3.5% and 19% for predicting no change", "least_change_taken_as_resolved": "7%"}, "dielectric constant κ": {"bar": "missed, with an error in a change of 37% (45% among films), against a bar of 15% and 90% for predicting no change", "least_change_taken_as_resolved": "57%"}, "mean bond length": {"bar": "missed, with an error in a change of 2.7% among films, against a bar of 2% and 22% for predicting no change", "least_change_taken_as_resolved": "4%"}, "mean coordination number": {"bar": "missed, with an error in a change of 13% (15% among films), against a bar of 10% and 69% for predicting no change", "least_change_taken_as_resolved": "17%"}}}, "atoms_in_the_cell": {"In": 6, "O": 59, "Si": 8, "Sn": 6, "Zn": 22}, "density_g_per_cm3": 5.495, "youngs_modulus_gpa": 101.902, "mean_coordination": 4.738, "mean_bond_length_angstrom": 1.98, "formation_energy_ev_per_atom": -1.995, "static_dielectric_constant": 11.856, "refractive_index": 1.966, "bulk_modulus_gpa": 95.367, "shear_modulus_gpa": 38.543, "electronic_dielectric_constant": 3.737, "hse06_gap_between_levels_at_gamma_ev": 3.201, "failures": [], "structure_from_the_learned_potential": {"cubic_cell_side_angstrom": 10.67, "positions_angstrom": {"In": [[4.3, 5.435, 4.416], [9.117, 8.012, 9.332], [3.741, 6.859, 8.041], [3.516, 8.472, 5.468], [6.685, 6.937, 6.85], [10.383, 3.727, 10.376]], "O": [[2.095, 8.158, 1.668], [6.495, 3.282, 7.36], [1.886, 9.381, 4.252], [4.16, 2.006, 1.005], [3.425, 2.598, 7.602], [7.332, 7.784, 4.98], [2.669, 6.683, 4.397], [9.061, 4.462, 8.912], [7.33, 10.573, 5.143], [5.596, 8.394, 10.504], [8.784, 5.82, 2.905], [8.237, 5.616, 6.655], [5.579, 0.531, 8.369], [8.787, 1.117, 7.787], [3.952, 0.024, 6.176], [2.667, 3.767, 4.704], [10.623, 4.194, 4.123], [5.784, 6.403, 8.727], [9.036, 2.119, 10.223], [0.642, 5.842, 2.19], [0.219, 9.931, 8.848], [1.602, 2.942, 2.04], [1.06, 0.384, 1.44], [7.689, 8.679, 7.85], [6.342, 0.584, 0.53], [1.362, 1.29, 6.295], [10.101, 8.521, 2.848], [2.48, 5.322, 7.261], [6.106, 4.562, 4.983], [9.667, 3.671, 1.683], [7.909, 2.74, 5.136], [3.037, 1.54, 3.694], [3.969, 3.909, 9.751], [10.189, 6.724, 8.03], [8.632, 1.037, 2.1], [5.844, 0.92, 2.926], [0.119, 6.868, 5.001], [5.293, 5.943, 0.62], [5.219, 2.158, 5.371], [1.236, 5.003, 10.005], [5.074, 8.987, 4.12], [1.282, 2.339, 9.522], [10.58, 4.274, 6.818], [3.91, 4.153, 2.58], [2.19, 8.224, 7.089], [10.354, 7.747, 0.281], [6.612, 3.646, 2.056], [3.022, 10.583, 8.74], [7.758, 6.843, 10.533], [8.34, 9.758, 10.332], [6.467, 3.128, 10.157], [4.766, 8.796, 7.649], [2.779, 7.533, 9.823], [4.727, 6.719, 6.107], [9.931, 9.334, 5.921], [7.276, 8.504, 2.482], [10.155, 1.334, 4.311], [5.723, 6.547, 3.272], [3.987, 10.177, 1.499]], "Si": [[5.049, 0.723, 1.559], [6.461, 3.168, 5.746], [9.506, 5.283, 7.564], [10.127, 4.868, 2.767], [6.146, 6.858, 10.269], [4.322, 10.332, 7.784], [6.306, 7.996, 3.698], [2.771, 3.1, 3.137]], "Sn": [[4.999, 3.99, 0.789], [7.617, 2.331, 0.955], [1.177, 7.524, 3.356], [3.192, 1.943, 5.749], [2.322, 3.948, 8.658], [8.337, 10.206, 6.738]], "Zn": [[2.501, 10.42, 2.732], [10.641, 1.767, 2.485], [1.869, 8.962, 8.931], [0.391, 7.843, 6.674], [9.908, 2.95, 5.459], [2.243, 1.719, 0.494], [1.359, 6.654, 0.324], [0.562, 10.61, 5.105], [1.219, 5.185, 5.527], [7.074, 5.057, 3.338], [7.719, 10.049, 1.52], [7.959, 2.861, 8.522], [5.48, 0.232, 4.68], [0.35, 9.32, 1.143], [9.169, 7.91, 4.499], [9.525, 0.408, 9.525], [8.17, 1.178, 3.984], [1.343, 0.84, 8.155], [6.465, 9.902, 9.578], [5.16, 2.562, 8.64], [3.808, 8.408, 0.634], [8.785, 7.327, 1.596]]}}, "structure_relaxed_by_dft": {"cubic_cell_side_angstrom": 10.659, "positions_angstrom": {"In": [[4.289, 5.424, 4.418], [9.113, 8.004, 9.32], [3.744, 6.852, 8.037], [3.509, 8.47, 5.464], [6.687, 6.905, 6.831], [10.384, 3.712, 10.38]], "O": [[2.1, 8.145, 1.669], [6.487, 3.28, 7.362], [1.883, 9.371, 4.249], [4.154, 2.005, 0.991], [3.418, 2.596, 7.591], [7.317, 7.766, 4.97], [2.667, 6.68, 4.394], [9.058, 4.464, 8.923], [7.313, 10.555, 5.141], [5.603, 8.391, 10.493], [8.775, 5.825, 2.921], [8.25, 5.598, 6.642], [5.584, 0.54, 8.35], [8.792, 1.125, 7.772], [3.932, 0.025, 6.173], [2.663, 3.764, 4.696], [10.614, 4.181, 4.127], [5.788, 6.394, 8.714], [9.029, 2.117, 10.22], [0.637, 5.834, 2.188], [0.219, 9.914, 8.828], [1.579, 2.933, 2.02], [1.065, 0.373, 1.423], [7.679, 8.661, 7.84], [6.349, 0.589, 0.523], [1.347, 1.302, 6.283], [10.089, 8.514, 2.843], [2.489, 5.318, 7.242], [6.101, 4.571, 4.993], [9.634, 3.676, 1.684], [7.902, 2.731, 5.139], [3.015, 1.537, 3.682], [3.958, 3.93, 9.733], [10.191, 6.718, 8.026], [8.63, 1.032, 2.095], [5.837, 0.933, 2.924], [0.116, 6.862, 4.994], [5.273, 5.95, 0.62], [5.206, 2.165, 5.365], [1.234, 4.997, 9.992], [5.06, 8.987, 4.116], [1.272, 2.333, 9.506], [10.591, 4.251, 6.837], [3.885, 4.159, 2.561], [2.192, 8.22, 7.088], [10.35, 7.734, 0.273], [6.601, 3.659, 2.058], [3.021, 10.583, 8.751], [7.759, 6.829, 10.528], [8.342, 9.743, 10.312], [6.459, 3.134, 10.153], [4.767, 8.793, 7.652], [2.79, 7.517, 9.819], [4.721, 6.719, 6.1], [9.912, 9.321, 5.921], [7.262, 8.499, 2.475], [10.142, 1.324, 4.308], [5.698, 6.543, 3.263], [3.994, 10.162, 1.493]], "Si": [[5.052, 0.725, 1.548], [6.455, 3.169, 5.747], [9.512, 5.272, 7.57], [10.11, 4.86, 2.771], [6.145, 6.853, 10.258], [4.317, 10.329, 7.783], [6.292, 7.992, 3.688], [2.749, 3.099, 3.12]], "Sn": [[4.99, 3.997, 0.783], [7.614, 2.34, 0.965], [1.176, 7.516, 3.354], [3.182, 1.946, 5.739], [2.31, 3.945, 8.64], [8.321, 10.199, 6.737]], "Zn": [[2.509, 10.403, 2.726], [10.624, 1.74, 2.477], [1.869, 8.95, 8.938], [0.393, 7.839, 6.668], [9.902, 2.937, 5.47], [2.244, 1.692, 0.472], [1.364, 6.641, 0.325], [0.559, 10.591, 5.101], [1.226, 5.186, 5.526], [7.066, 5.061, 3.339], [7.721, 10.03, 1.504], [7.956, 2.863, 8.52], [5.468, 0.24, 4.68], [0.344, 9.308, 1.137], [9.155, 7.908, 4.498], [9.528, 0.417, 9.523], [8.159, 1.17, 3.977], [1.332, 0.836, 8.139], [6.469, 9.887, 9.553], [5.152, 2.563, 8.641], [3.817, 8.386, 0.645], [8.778, 7.319, 1.593]]}}, "run_times": ["r²SCAN response to a field in our DFT code, 4 runs (99 to 101 atoms): 27 to 30 s each on one H100."]}